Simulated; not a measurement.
{"formula": "Nb2Ir2InSb", "space_group": "I-42d", "property": "surface energy and band edges", "of": {"face": "(1 1 2)", "terminations": ["2 Nb, with 2 Ir at 0.90 Å beneath it as cut", "InSb, with 2 Ir at 0.89 Å beneath it as cut"]}, "method": {"name": "r²SCAN on a slab", "program": "dft"}, "notes": ["The cut breaks 9.0 Nb–In (3.06 to 3.10 Å), 9.0 Nb–Sb (3.10 to 3.15 Å), 6.0 Nb–Ir (2.68 to 2.69 Å), 3.0 Ir–In (2.72 Å) and 3.0 Ir–Sb (2.65 Å) bonds per nm², for the two new faces together.", "The slab's two sides differ, so its energy and stress are their means, and any pair of numbers is in the order of the terminations.", "The slab is bare and stoichiometric. A learned potential (PET-OMat) chose its cut.", "The values leave out spin–orbit coupling.", "The remaining notes are on the crystal's structure and ground state.", "In an intermetallic compound, boride, carbide or silicide of a transition metal, the gap in r²SCAN can be too wide as well as too narrow."], "caution": "Some of these results are doubtful; see the notes after them.", "values": {"mean_surface_energy_J_per_m2": null, "ionisation_energy_eV": null, "electron_affinity_eV": null}, "structure": {"cell": {"a": 6.198, "c": 12.418}, "sites": [["Nb", "8c", 0, 0, 0.2465], ["Ir", "8d", 0.2589, 0.25, 0.125], ["In", "4a", 0, 0, 0], ["Sb", "4b", 0, 0, 0.5]], "relaxed_in": "r²SCAN", "starting_structure": "a calculated one from the Open Quantum Materials Database", "slab": {"atoms": 60, "thickness_A": 17.9, "surface_cell": {"a": 7.6, "b": 8.76, "gamma": 90.0}}}, "ground_state": {"method": "r²SCAN", "program": "dft", "energy_above_hull_meV_per_atom": 0, "magnetic_order": "none"}, "notes_on_the_results": {"notes": ["As cut, the slab has an electric field inside, from a polar cut or from charge that passes between its sides, and it wasn't relaxed. Another termination of this face needn't have one. Such a field tilts a slab's levels, and makes its energy depend on its thickness. So its figures are unreliable, and none is given as a value."], "on_the_method": {"known_error": "None applies, since it gives no value."}}, "run_times": {"this_property": ["The learned potential PET-OMat, first guess at the structure, which DFT may not use (12 atoms): 10 s on 4 vCPUs (AMD EPYC).", "The learned potential PET-OMat, screening and relaxations of candidate slabs, 4 runs (at most 128 atoms): from 36 s (1 face) to 6.5 min (12 faces) on 16 vCPUs, summing to 8.9 min.", "r²SCAN single point, 25 runs: from 13 s (24 atoms, 12 k-points, cell with vacuum) to 3.4 min (60 atoms, 64 k-points, cell with vacuum) on 16 vCPUs (AMD EPYC), summing to 34 min.", "r²SCAN single point, 5 runs: from 27 s (12 atoms, 128 k-points) to 68 s (12 atoms, 160 k-points) on 4 vCPUs (AMD EPYC), summing to 3.7 min.", "r²SCAN relaxation in a fixed cell, 15 runs (cell with vacuum): from 29 s (24 atoms, 16 k-points, 5 steps) to 3.2 min (72 atoms, 18 k-points, 6 steps) on 16 vCPUs, summing to 20 min.", "HSE06 single point with band energies (12 atoms, 75 k-points, bands at 4 k-points): 1.8 min on 16 vCPUs (AMD EPYC).", "r²SCAN single point with band energies (12 atoms, 75 k-points, bands at 1 k-point): 15 s on 4 vCPUs (AMD EPYC).", "r²SCAN single point with band energies (72 atoms, 36 k-points, bands at 14 k-points, cell with vacuum): 4.8 min on 16 vCPUs (AMD EPYC).", "HSE06 single point, 5 runs (cell with vacuum): from 2.0 min (24 atoms, 16 k-points) to 8.5 min (48 atoms, 8 k-points) on 16 vCPUs (AMD EPYC), summing to 18 min.", "Together these used 24 vCPU-hours.", "These runs were for 6 cuts of its faces together."]}}